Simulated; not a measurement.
{"formula": "Bi2Se3", "space_group": "R-3m", "property": "point defect", "of": {"defect": "N on Se's site", "site": ["Se", "6c", 0, 0, 0.2145]}, "method": {"name": "r²SCAN+rVV10 supercell at one k-point, searched from several starting structures in PBEsol, corrected for its size, and set against HSE06's band edges, with the energies of the states that are stable or nearly so from a larger supercell of 95 atoms", "program": "VASP 6.6.1, with our DFT code for the band edges and the permittivity, and pydefect 0.10.1 for the correction", "known_error": "Twenty-four acceptors' levels were 0.26 eV from measured ones on average, and mostly too deep; formation energies were 0.5 eV off for Schottky and Frenkel pairs, nearly all in halides, and a like calculation of neutral oxygen vacancies was 0.8 eV off; those tests had no larger supercell, with which 21 acceptors' error fell from 0.22 to 0.16 eV."}, "notes": ["N₂ is taken as no richer than at 1000 K and 1 bar, and all else is at 0 K.", "Only the nearest neighbours are listed, so longer bonds may be left out. An element's sites are numbered in the order in which the structure lists them.", "The remaining notes are on the crystal's structure and ground state.", "Without spin–orbit coupling, the gap in r²SCAN+rVV10 of a compound of Pb, Bi or Po can be far wider than the real one, as it is in PbTe and Bi₂Te₃.", "With spin–orbit coupling a gap in r²SCAN+rVV10 is usually too narrow, so it needn't be nearer the real one than the gap without."], "caution": "Some of these results are doubtful; see the notes after them.", "values": {"host_band_gap_eV": 0.82, "stable_charges": [3, -1], "further_charges_may_be_stable": true, "transition_levels": [{"charges": "+3/-1", "above_valence_band_eV": 0.04, "below_conduction_band_eV": 0.78}], "formation_energy_with_fermi_level_at_valence_band_top_eV": {"+3": 3.29, "+2": 3.97, "+1": 4.07, "-1": 3.44}, "formation_energy_with_fermi_level_in_mid_gap_eV": 3.02, "growth_for_these_energies": {"favours_the_defect": "most", "chemical_potentials_from_elements_at_0_K_eV": {"N": -1.03, "Se": -0.73}, "in_equilibrium_with": ["elemental Bi", "N₂ gas at 1000 K and 1 bar"]}}, "structure": {"cell": {"a": 4.144, "c": 29.345}, "sites": [["Bi", "6c", 0, 0, 0.3992], ["Se", "3a", 0, 0, 0], ["Se", "6c", 0, 0, 0.2145]], "relaxed_in": "r²SCAN+rVV10", "starting_structure": "a measured one from the Crystallography Open Database"}, "ground_state": {"method": "r²SCAN+rVV10", "program": "our DFT code", "energy_above_hull_meV_per_atom": 0, "magnetic_order": "none"}, "notes_on_the_results": {"notes": ["Charges from +3 to −1 were calculated, in a supercell of 50 atoms whose images lie 11.0 Å apart. There, at one mean-value k-point, away from Γ, VASP relaxed 35 defect structures with PBEsol, and then, with r²SCAN+rVV10, the best at each charge that the defect held. A relaxation stops, often at its first step in the second functional, once it is predicted to gain under 4 meV more in the first or 8 meV in the second, and that gain is counted. One that runs out of steps may have up to 50 meV left. The size correction (after Kumagai and Oba) uses a static permittivity of 14 to 81 by axis. Each of two sites of Se had its own search through the charges. The numbers here are for the site Se2, on which the defect costs least in r²SCAN+rVV10, to within 0.05 eV, at a charge of +3.", "Aligned by the mean electrostatic potential, HSE06's valence-band top lies 0.16 eV below r²SCAN+rVV10's, and its conduction-band bottom 0.06 eV above r²SCAN+rVV10's, whose gap is 0.60 eV with the supercell's settings. Spin–orbit coupling is left out, and may narrow that gap by up to about 1 eV. Unless it is said below, a deep level stays put while those edges move, so its depth changes by that edge's shift.", "With r²SCAN+rVV10, VASP also relaxed the states that are stable or nearly so in a larger supercell, of 95 atoms whose images lie 14.3 Å apart, and corrected them likewise. That changed their energies by +0.06 eV at +3, +0.14 eV at +2, +0.07 eV at +1, −0.01 eV at 0 and +0.03 eV at −1. The results include those changes, while the structures and any other state's energy are the first cell's. Counting from the valence-band top, the first cell alone gave (+3/−1) at 0.04 eV.", "The level (+3/−1) takes more than one electron at once (negative U), and there the charge +2 lies 0.65 eV higher, +1 lies 0.71 eV higher and 0 lies 0.03 eV higher by a hydrogen-like estimate.", "At a charge of −1, it has 3 Bi at 2.24 Å, where Se had 3 Bi at 2.85 Å, and lies 0.8 Å off the site. At a charge of +3, it has 1 Se at 1.87 Å and 3 Bi at 2.42 to 2.55 Å, where Se had 3 Bi at 2.85 Å, and lies 0.5 Å off the site, and one Se atom has moved 2.4 Å towards the defect's site.", "At a charge of +1 it or the atoms near it can rearrange, but the best such structure that was found misses being stable by 0.71 eV where it comes nearest: it has 1 Se at 1.90 Å and 2 Bi at 2.30 Å, where Se had 3 Bi at 2.85 Å, and lies 1.3 Å off the site, and one Se atom has moved 1.1 Å towards the defect's site.", "That near the valence-band top, and at so high a charge, (+3/−1) may not lie in the gap at all, given the error of the correction for the cell's size.", "The levels on the other site are only for information, and are from r²SCAN+rVV10's energies in the first supercell, counted from HSE06's valence-band top. On Se1 it costs 0.77 eV more in mid-gap, and has (0/−1) shallow, under 0.01 eV from the valence-band top by a hydrogen-like model."]}, "run_times": {"this_property": ["Our DFT code, r²SCAN single point, 2 runs (5 atoms): 5 s (100 k-points) and 8 s (338 k-points) on 4 vCPUs (AMD EPYC).", "Our DFT code, r²SCAN single point with band energies, 3 runs (5 atoms): from 4 s (121 k-points, bands at 4 k-points) to 13 s (200 k-points, bands at 104 k-points) on 4 vCPUs (AMD EPYC), summing to 25 s.", "Our DFT code, HSE06 single point with band energies (5 atoms, 121 k-points, bands at 4 k-points): 66 s on 16 vCPUs (AMD EPYC).", "Our DFT code, r²SCAN DFPT Γ-point phonons, permittivity and Born charges with their ground state (5 atoms, 338 k-points, further k-points of its own for the field's response): 59 s on 16 vCPUs (AMD EPYC).", "pydefect, finite-size charge corrections, 39 runs: 2 to 4 s each on 4 vCPUs, summing to 1.7 min.", "Its runs, timed or not, include those on the perfect crystal, and any on an element, but not those behind its hull of competing phases."]}}